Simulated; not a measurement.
{"formula": "YTe3", "space_group": "Cmcm", "property": "relaxed structure and ground state", "method": {"name": "r²SCAN+rVV10", "program": "dft", "spin_orbit_shift_from": {"band gap": "r²SCAN+rVV10+SOC", "formation energy": "r²SCAN+rVV10+SOC"}, "in_general": "The crystal is relaxed with density functional theory in a plane-wave PAW code, using r²SCAN+rVV10, with spin. That is r²SCAN, a meta-GGA functional, with the nonlocal rVV10 term for dispersion forces. DFT starts from a learned potential's guess (PET-MAD or PET-OMat) where that lies near the starting structure, and from the starting structure too where the guess goes far. A few collinear magnetic orders are tried wherever a moment survives, and the relaxation keeps the starting symmetry unless such an order lowers it. All this is at 0 K, for perfectly ordered crystals, without zero-point energy, spin–orbit coupling or a Hubbard U."}, "structure": {"cell": {"a": 4.271, "b": 25.746, "c": 4.363}, "sites": [["Y", "4c", 0, 0.1702, 0.25], ["Te", "4c", 0, 0.2942, 0.25], ["Te", "4c", 0, 0.5726, 0.25], ["Te", "4c", 0, 0.9272, 0.25]], "relaxed_in": "r²SCAN+rVV10", "starting_structure": "a calculated one from the Materials Project", "before_relaxation": {"space_group": "Cmcm", "cell": {"a": 4.337, "b": 26.363, "c": 4.338}, "sites": [["Y", "4c", 0, 0.1716, 0.25], ["Te", "4c", 0, 0.2932, 0.25], ["Te", "4c", 0, 0.5756, 0.25], ["Te", "4c", 0, 0.9244, 0.25]]}}, "values": {"volume_Å3_per_atom": 29.99, "density_g_per_cm3": 6.53, "formation_energy_eV_per_atom": -1.082, "cohesive_energy_eV_per_atom": 4.05, "band_gap_eV": 0.0, "formation_energy_with_spin_orbit_eV_per_atom": -1.075, "band_gap_with_spin_orbit_eV": 0.0, "magnetic_order": "none"}, "notes_on_the_results": {"notes": ["Relaxed YTe₃: space group Cmcm, 8 atoms in the primitive cell, 29.99 Å³ per atom, 6.53 g/cm³", "Neighbours: Y has 9 Te (5 at 3.19, 2 at 3.30 and 2 at 3.32 Å). Te1 has 5 Y at 3.19 Å. Te2 has 4 Te at 3.05 Å and 2 Y at 3.30 Å. Te3 has 4 Te at 3.05 Å and 2 Y at 3.32 Å.", "The strongest bonds, judged by their lengths, form layers, and the shortest contact between those is Te–Te at 4.31 Å.", "Formation energy: −1.082 eV per atom, from hcp Y (space group P6_3/mmc, ferromagnetic in r²SCAN+rVV10, unlike the real metal; the moments lower it by about 40 meV per atom) and trigonal Te (space group P3_121).", "Magnetism: no moments. No lower state came from starting with parallel spins.", "Band gap (r²SCAN+rVV10): none, so it is a metal. The density of states at the Fermi level, averaged over about 0.1 eV, is 0.20 per eV per atom.", "In r²SCAN+rVV10 it is a metal with spin–orbit coupling and without it. The coupling raises the density of states at the Fermi level by 0.02 per eV per atom, to 0.22.", "In r²SCAN+rVV10 the coupling raises the formation energy by 0.007 eV per atom, to −1.075."]}, "run_times": {"this_calculation": ["r²SCAN+rVV10 single point, 4 runs (8 atoms): from 9 s (160 k-points, light settings) to 17 s (160 k-points, spin-polarised, light settings) on 4 vCPUs, summing to 51 s.", "r²SCAN+rVV10 relaxation, 2 runs (8 atoms, 7 steps): 10 s (144 k-points) and 23 s (480 k-points) on 16 vCPUs (AMD EPYC).", "r²SCAN+rVV10 single point with band energies (8 atoms, 243 k-points, bands at 177 k-points): 8 s on 16 vCPUs (AMD EPYC).", "r²SCAN+rVV10 single point with density of states (8 atoms, 100 k-points, 800-point k-mesh for the density of states): 8 s on 16 vCPUs (AMD EPYC).", "r²SCAN+rVV10+SOC single point with density of states (8 atoms, 100 k-points, 800-point k-mesh for the density of states): 19 s on 16 vCPUs (Intel Xeon).", "Together these used 22 vCPU-minutes."]}}